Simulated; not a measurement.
{"material": "amorphous HfSiO₄", "defect": "Sn in place of Si", "method": "These results are calculated by density functional theory, in the hybrid HSE06 unless a key names another functional. The film is modelled by 6 periodic cells, with no surface, which were chosen from 8 for a low energy, a wide gap and few dangling bonds. First the learned potential PET-MAD-S 1.6 quenched them from the melt at about 70 K/ps, with springs to keep hot anions from pairing. r²SCAN then aged each by keeping whichever of over 100 local disturbances lowered it, and r²SCAN+rVV10 relaxed it to zero stress. Plain r²SCAN then relaxed its atoms once more. Each site is a random Si atom of a cell. The film only relaxes about the defect, and isn't melted or annealed with it, so an impurity that was there during growth may be bonded otherwise. Our plane-wave PAW DFT code relaxed each charge at fixed volume and spin, first in r²SCAN (500 eV) from distorted starts and from the neighbouring charges' structures, and then in HSE06 (450 eV) from the best of those, at Γ. Spin–orbit coupling and zero-point motion are left out. Charged cells have Kumagai and Oba's correction, and vertical levels that of Gake et al., both in our own code, with the film's dielectric constants from perturbation theory in r²SCAN, at Γ in one to three of its cells.", "known_error": "In our tests, mostly on vacancies, H and main-group guests in oxides and nitrides, a site's thermodynamic level in HSE06 moved by 0.05 eV in VASP at the same structures (root mean square), by 0.2 in a cell four times as large, and by 0.2 with 60% more starts, which moved a mean of six sites by 0.1. Most hardly moved, and a few by 1 eV or more. Those starts moved HSE06's vertical levels by 0.4 eV, and formation energies in both HSE06 and r²SCAN by 0.2, apart from two sites in Si₃N₄. Where we compared them, HSE06's gaps of such cells lay from about 1.5 eV under measured ones (SiO₂ and AlN) to about 1 over (Nb₂O₅), so whether a level near an edge is in a real film's gap isn't settled.", "check_against_measurements": "In HSE06, eleven vertical levels in amorphous oxides were 0.9 eV from measured absorption, photoemission and detrapping energies (root mean square), which misses our bar of 0.6, though an absorption also has the attraction that these leave out. The error in a change was 1.2 eV, against 2.1 for predicting none. HSE06's thermodynamic levels in two silicate glasses failed against redox potentials in melts: under 80% of pairs were in order, and changes were worse than predicting none. A melt compensates each charge and these cells don't, and the errors follow the defect's charge, by about 1 eV for each unit.", "definitions": "A level is the Fermi level at which two relaxed charges are equal in energy, whatever barrier lies between them. A vertical level keeps the atoms of its first charge, and has no attraction between electron and hole. Each method's edges are its own highest filled and lowest empty levels of the same cell with nothing added. They can be tail states, and they and the film's own traps can lie on the miscoordinated atoms that a fast quench leaves. U is the level at which a charge gains an electron less that at which it loses one. It is given only at sites where every carrier is on or beside the defect, and the spin on the Sn changes in both steps with no bond between anions made or broken, so its mean needn't be the difference of the mean levels. A carrier counts as spread if under about half of it lies in a sphere of 15 atoms' volume. So small a cell can't hold a shallow, hydrogen-like state. A state with no unpaired electron is spin-restricted. Each method has its own state of each charge, which is the lowest that it found, except that one with a spread carrier has to be 0.7 eV lower to count, and one with a carrier trapped elsewhere 0.5 eV. Charges that weren't tried can be lower, as the film itself can trap further carriers. A bond is any contact within 0.45 Å of the covalent radii's sum that no third atom bridges at over 80°. Formation energies have the Fermi level at the method's own valence edge, and exchange atoms with grey Sn and Si. They leave out what the glass itself gained, where undoing the defect shows a gain. If the Sn held all the change, its formal valence would be the charge plus 4. An atom's spin or share is that in its Voronoi cell.", "charges_tried": ["+1", "0", "−1", "−2"], "site": "5 of 6", "place_angstrom": [7.84, 2.89, 4.58], "bonds_of_the_Si_that_was_there_in_r2scan": "O at 1.60, O at 1.60, O at 1.63, O at 1.65 Å", "the_host_cells_atoms_by_number_of_bonds_in_r2scan": {"Hf": {"5": 5, "6": 9, "7": 4}, "O": {"2": 40, "3": 29, "4": 3}, "Si": {"4": 18}}, "structure_before_relaxing_made_from_the_r2scan_host": {"lattice_angstrom": [[11.917, 0.089, -0.048], [0.1, 10.959, -0.023], [-0.044, -0.022, 11.707]], "positions_angstrom": {"Hf1": [8.77, 1.28, 11.3], "Hf2": [3.52, 7.93, 1.06], "Hf3": [5.63, 10.28, 0.23], "Hf4": [7.26, 10.35, 9.0], "Hf5": [11.68, 1.98, 4.82], "Hf6": [3.83, 9.63, 4.35], "Hf7": [6.43, 8.06, 6.2], "Hf8": [4.87, 8.41, 9.19], "Hf9": [7.52, 6.52, 8.94], "Hf10": [10.15, 3.34, 2.2], "Hf11": [7.11, 8.44, 2.9], "Hf12": [7.24, 3.29, 9.19], "Hf13": [11.33, 5.19, 5.19], "Hf14": [0.29, 3.2, 10.49], "Hf15": [1.76, 10.79, 9.39], "Hf16": [8.92, 8.49, 11.28], "Hf17": [0.06, 0.48, 0.44], "Hf18": [10.35, 4.05, 7.98], "O19": [3.36, 3.97, 8.41], "O20": [3.06, 6.53, 9.05], "O21": [10.43, 0.71, 10.25], "O22": [10.52, 1.32, 3.08], "O23": [12.01, 10.23, 8.63], "O24": [5.75, 6.94, 8.07], "O25": [9.33, 9.65, 9.22], "O26": [10.73, 4.71, 10.14], "O27": [1.11, 6.04, 4.98], "O28": [8.04, 8.33, 4.79], "O29": [8.25, 10.84, 2.82], "O30": [1.53, 7.56, 7.08], "O31": [10.36, 8.79, 5.96], "O32": [9.82, 6.41, 4.9], "O33": [5.85, 2.89, 10.71], "O34": [8.52, 4.91, 8.46], "O35": [10.9, 3.3, 6.06], "O36": [6.68, 6.6, 2.67], "O37": [0.69, 7.6, 9.62], "O38": [2.1, 0.93, 7.92], "O39": [6.04, 6.36, 5.38], "O40": [10.88, 8.17, 11.49], "O41": [10.05, 0.55, 7.5], "O42": [5.52, 9.01, 1.8], "O43": [1.62, 1.9, 5.44], "O44": [7.21, 8.32, 9.88], "O45": [6.12, 0.85, 1.35], "O46": [4.07, 4.96, 10.86], "O47": [11.17, 2.48, 0.46], "O48": [8.79, 6.39, 10.75], "O49": [5.72, 9.12, 4.58], "O50": [7.51, 0.25, 7.24], "O51": [1.34, 0.48, 1.91], "O52": [11.59, 3.72, 3.56], "O53": [8.39, 8.41, 1.4], "O54": [8.7, 1.75, 5.4], "O55": [8.72, 2.66, 7.79], "O56": [5.89, 9.38, 7.68], "O57": [8.45, 2.06, 1.49], "O58": [3.17, 10.62, 5.87], "O59": [5.26, 4.59, 3.55], "O60": [1.71, 7.49, 0.34], "O61": [3.64, 10.64, 0.53], "O62": [10.53, 9.63, 3.43], "O63": [11.61, 11.06, 5.31], "O64": [3.98, 2.03, 6.62], "O65": [7.8, 10.4, 11.31], "O66": [11.17, 5.58, 7.12], "O67": [5.84, 3.29, 7.88], "O68": [8.3, 7.44, 7.07], "O69": [1.64, 4.57, 10.28], "O70": [4.63, 8.21, 11.17], "O71": [11.74, 2.81, 8.69], "O72": [3.7, 0.37, 3.22], "O73": [0.91, 9.76, 11.18], "O74": [3.19, 7.84, 5.03], "O75": [5.96, 4.7, 0.99], "O76": [5.39, 10.35, 9.91], "O77": [4.39, 4.5, 6.05], "O78": [10.21, 10.81, 1.0], "O79": [7.63, 1.3, 9.68], "O80": [8.87, 3.71, 3.67], "O81": [2.84, 9.01, 8.9], "O82": [6.82, 2.05, 3.62], "O83": [2.78, 9.19, 2.49], "O84": [6.51, 5.19, 10.09], "O85": [8.66, 3.46, 10.85], "O86": [9.91, 4.9, 1.0], "O87": [6.94, 3.88, 5.46], "O88": [0.75, 8.63, 4.77], "O89": [1.23, 1.33, 10.74], "O90": [4.13, 6.35, 1.94], "Si91": [8.7, 1.27, 6.96], "Si92": [7.29, 1.24, 2.34], "Si93": [0.51, 8.15, 11.15], "Si94": [2.66, 1.13, 6.41], "Si95": [5.55, 4.38, 11.16], "Si96": [5.65, 4.84, 5.11], "Si97": [10.5, 10.73, 8.84], "Si98": [9.23, 7.66, 5.71], "Si99": [9.9, 10.86, 2.62], "Si100": [9.46, 4.92, 11.15], "Si101": [11.31, 9.56, 4.89], "Si102": [1.93, 7.63, 8.61], "Si103": [4.38, 3.44, 7.26], "Si104": [5.5, 5.56, 2.29], "Si105": [2.92, 10.8, 1.99], "Si106": [3.04, 4.97, 9.63], "Si107": [1.69, 7.47, 5.45], "Sn108": [7.84, 2.89, 4.58]}}, "gap_in_hse06_ev": 5.92, "gap_in_r2scan_ev": 4.71, "levels": [{"charges": "+1/0", "above_valence_edge_in_hse06_ev": 0.5, "below_conduction_edge_in_hse06_ev": 5.42, "above_valence_edge_in_r2scan_ev": -0.21, "notes_on_hse06": ["Here the spin changes on the atoms beside the Sn, and hardly on the Sn itself."]}, {"charges": "0/−1", "above_valence_edge_in_hse06_ev": 4.74, "below_conduction_edge_in_hse06_ev": 1.18, "above_valence_edge_in_r2scan_ev": 3.8}, {"charges": "−1/−2", "above_valence_edge_in_hse06_ev": 3.6, "below_conduction_edge_in_hse06_ev": 2.32, "above_valence_edge_in_r2scan_ev": 2.83}, {"charges": "0/−2", "above_valence_edge_in_hse06_ev": 4.17, "below_conduction_edge_in_hse06_ev": 1.75, "above_valence_edge_in_r2scan_ev": 3.31}], "vertical_levels": [{"from_charge": "+1", "to_charge": "0", "above_valence_edge_in_hse06_ev": 2.14, "below_conduction_edge_in_hse06_ev": 3.78}, {"from_charge": "−1", "to_charge": "0", "above_valence_edge_in_hse06_ev": 2.21, "below_conduction_edge_in_hse06_ev": 3.71}, {"from_charge": "−1", "to_charge": "−2", "above_valence_edge_in_hse06_ev": 5.48, "below_conduction_edge_in_hse06_ev": 0.44}, {"from_charge": "−2", "to_charge": "−1", "above_valence_edge_in_hse06_ev": 1.67, "below_conduction_edge_in_hse06_ev": 4.25}], "u_by_charge_in_hse06_ev": {"−1": -1.13}, "states_in_hse06": [{"charge": "+1", "unpaired_electrons": 1, "carriers": "on or beside the defect", "lowest_of_the_charges_tried_at_fermi_levels": "below 0.50 eV", "formation_energy_in_r2scan_ev": 4.46, "correction_included_in_hse06_ev": 0.4, "bonds_of_the_added_Sn": "O at 1.92, O at 1.96, O at 1.99, O at 2.04, O at 2.13 Å", "atoms_with_most_spin": [{"atom": "O80", "spin": 0.52, "from_the_added_atom_angstrom": 2.0, "bonds": "Sn at 1.99, Hf at 2.05 Å"}, {"atom": "O52", "spin": 0.49, "from_the_added_atom_angstrom": 3.9, "bonds": "Hf at 2.08, Hf at 2.22, Hf at 2.25 Å"}], "other_minima": [{"uncorrected_energy_over_this_in_hse06_ev": -0.07, "unpaired_electrons": 1, "carriers": "some trapped elsewhere in the film"}, {"uncorrected_energy_over_this_in_hse06_ev": 0.07, "unpaired_electrons": 1}, {"uncorrected_energy_over_this_in_hse06_ev": 0.56, "unpaired_electrons": 1, "carriers": "some trapped elsewhere in the film"}], "unpaired_electrons_tried_in_either_method": [1], "starts": {"HSE06": 4, "r²SCAN": 14}, "largest_force_ev_per_angstrom": 0.028, "relaxed_positions_of_atoms_that_moved_over_0.15_angstrom": {"Hf1": [7.46, 1.71, 11.39], "Hf3": [5.9, 9.85, 0.35], "Hf5": [11.33, 1.8, 4.94], "Hf6": [3.98, 9.72, 4.23], "Hf7": [6.54, 8.25, 6.29], "Hf9": [7.67, 6.46, 8.94], "Hf10": [10.2, 3.21, 2.05], "Hf11": [7.01, 8.37, 3.02], "Hf12": [7.09, 3.27, 8.79], "Hf13": [11.5, 5.15, 5.31], "Hf16": [9.05, 8.89, 11.31], "Hf18": [10.57, 4.03, 8.04], "O19": [2.96, 4.17, 8.23], "O21": [10.62, 1.17, 10.49], "O22": [10.64, 1.15, 2.94], "O23": [11.95, 10.68, 8.56], "O24": [5.89, 7.06, 8.17], "O25": [9.51, 10.03, 9.5], "O26": [10.64, 4.44, 10.18], "O27": [1.27, 6.0, 5.01], "O28": [8.13, 8.19, 4.79], "O30": [1.69, 7.59, 7.05], "O31": [10.4, 8.64, 6.05], "O32": [9.94, 6.27, 5.01], "O34": [8.53, 4.64, 8.26], "O35": [10.68, 3.34, 6.12], "O37": [0.63, 7.71, 9.51], "O38": [2.35, 0.91, 7.88], "O39": [5.8, 6.79, 5.25], "O41": [9.84, 1.23, 7.95], "O42": [5.31, 8.96, 2.15], "O43": [1.27, 1.88, 5.55], "O44": [7.63, 8.36, 9.82], "O45": [6.31, 0.82, 1.29], "O46": [4.05, 4.76, 10.68], "O47": [11.58, 2.63, 0.71], "O48": [8.78, 6.23, 10.66], "O49": [5.92, 9.37, 4.68], "O50": [7.96, -0.43, 7.11], "O51": [1.47, 0.48, 1.73], "O52": [11.43, 3.66, 3.67], "O53": [7.73, 8.75, 1.12], "O54": [9.19, 1.29, 5.32], "O55": [7.7, 2.28, 6.96], "O58": [3.19, 10.83, 5.61], "O59": [5.21, 4.73, 3.56], "O60": [1.71, 7.59, 0.22], "O61": [3.77, 10.27, 0.5], "O62": [10.51, 9.49, 3.53], "O63": [11.57, 10.89, 5.47], "O64": [3.68, 2.4, 6.27], "O65": [7.72, 10.61, 11.18], "O66": [11.44, 5.52, 7.25], "O67": [5.39, 3.4, 7.95], "O69": [1.56, 4.68, 10.39], "O70": [4.87, 8.05, 11.26], "O71": [12.03, 2.89, 8.64], "O72": [3.85, 0.38, 3.01], "O73": [0.75, 9.83, 11.07], "O74": [3.25, 7.97, 4.95], "O76": [5.5, 10.19, 10.07], "O77": [4.29, 4.88, 6.06], "O78": [10.27, 10.42, 1.03], "O79": [7.45, 1.35, 9.36], "O80": [9.19, 3.72, 3.77], "O82": [6.79, 1.94, 3.74], "O84": [6.48, 5.06, 9.92], "O85": [8.39, 3.44, 10.79], "O86": [9.74, 4.76, 0.96], "O87": [6.89, 4.49, 5.57], "O89": [1.38, 1.34, 10.78], "Si91": [8.69, 0.95, 6.84], "Si92": [7.36, 1.17, 2.48], "Si94": [2.56, 1.24, 6.3], "Si96": [5.52, 5.22, 5.08], "Si97": [10.55, 11.23, 9.13], "Si99": [9.97, 10.68, 2.61], "Si100": [9.34, 4.78, 11.1], "Si101": [11.32, 9.42, 4.96], "Si103": [4.06, 3.7, 7.12], "Si106": [2.89, 5.02, 9.6], "Sn108": [7.87, 2.94, 5.03]}}, {"charge": "0", "unpaired_electrons": 0, "lowest_of_the_charges_tried_at_fermi_levels": "above 0.50 eV and below 4.17 eV", "formation_energy_in_r2scan_ev": 4.25, "bonds_of_the_added_Sn": "O at 1.91, O at 1.93, O at 1.97, O at 2.06, O at 2.17 Å", "unpaired_electrons_tried_in_either_method": [0], "starts": {"HSE06": 2, "r²SCAN": 14}, "largest_force_ev_per_angstrom": 0.022, "relaxed_positions_of_atoms_that_moved_over_0.15_angstrom": {"Hf1": [7.5, 1.72, 11.39], "Hf3": [5.9, 9.87, 0.32], "Hf5": [11.37, 1.84, 4.91], "Hf6": [3.98, 9.72, 4.22], "Hf7": [6.54, 8.22, 6.27], "Hf9": [7.68, 6.46, 8.94], "Hf12": [7.11, 3.27, 8.76], "Hf13": [11.53, 5.09, 5.21], "Hf16": [9.05, 8.89, 11.28], "Hf17": [-0.08, 0.56, 0.5], "Hf18": [10.6, 4.06, 8.01], "O19": [2.94, 4.13, 8.27], "O21": [10.58, 1.15, 10.48], "O22": [10.63, 1.14, 2.91], "O23": [11.96, 10.69, 8.56], "O24": [5.9, 7.05, 8.17], "O25": [9.51, 10.02, 9.46], "O26": [10.64, 4.49, 10.17], "O27": [1.28, 6.0, 4.98], "O28": [8.12, 8.14, 4.76], "O30": [1.69, 7.6, 7.04], "O31": [10.38, 8.63, 6.01], "O32": [9.96, 6.25, 4.97], "O34": [8.54, 4.66, 8.25], "O35": [10.69, 3.34, 6.11], "O37": [0.62, 7.73, 9.5], "O38": [2.39, 0.86, 7.93], "O39": [5.73, 6.76, 5.31], "O41": [9.85, 1.23, 7.92], "O42": [5.31, 8.99, 2.12], "O43": [1.28, 1.84, 5.63], "O44": [7.62, 8.37, 9.79], "O45": [6.29, 0.8, 1.25], "O46": [4.07, 4.76, 10.68], "O47": [11.52, 2.65, 0.7], "O48": [8.77, 6.24, 10.67], "O49": [5.91, 9.33, 4.66], "O50": [7.96, -0.41, 7.08], "O51": [1.44, 0.47, 1.72], "O52": [11.6, 3.6, 3.67], "O53": [7.71, 8.74, 1.07], "O54": [9.19, 1.31, 5.28], "O55": [7.71, 2.3, 6.93], "O58": [3.22, 10.81, 5.63], "O59": [5.16, 4.75, 3.56], "O60": [1.71, 7.6, 0.2], "O61": [3.75, 10.28, 0.48], "O62": [10.49, 9.48, 3.5], "O63": [11.57, 10.9, 5.41], "O64": [3.72, 2.35, 6.33], "O65": [7.72, 10.62, 11.15], "O66": [11.49, 5.51, 7.18], "O67": [5.39, 3.44, 7.98], "O68": [8.35, 7.29, 7.06], "O69": [1.57, 4.67, 10.44], "O70": [4.87, 8.07, 11.24], "O71": [12.02, 2.91, 8.67], "O72": [3.81, 0.38, 3.01], "O73": [0.72, 9.84, 11.09], "O74": [3.24, 7.97, 4.93], "O76": [5.5, 10.21, 10.03], "O77": [4.19, 4.85, 6.06], "O78": [10.23, 10.4, 1.01], "O79": [7.46, 1.36, 9.34], "O82": [6.7, 1.82, 3.75], "O84": [6.5, 5.07, 9.92], "O85": [8.41, 3.46, 10.79], "O86": [9.77, 4.78, 0.98], "O87": [6.76, 4.42, 5.62], "Si91": [8.71, 0.97, 6.8], "Si92": [7.34, 1.15, 2.46], "Si96": [5.44, 5.2, 5.11], "Si97": [10.55, 11.24, 9.1], "Si98": [9.29, 7.5, 5.7], "Si99": [9.94, 10.68, 2.59], "Si100": [9.35, 4.79, 11.13], "Si103": [4.04, 3.68, 7.15], "Si106": [2.89, 5.0, 9.62], "Sn108": [7.78, 2.93, 4.96]}}, {"charge": "−1", "unpaired_electrons": 1, "carriers": "on or beside the defect", "formation_energy_in_r2scan_ev": 8.05, "correction_included_in_hse06_ev": 0.01, "bonds_of_the_added_Sn": "O at 1.96, O at 1.99, O at 2.01, O at 2.37 Å", "atoms_with_most_spin": [{"atom": "Sn108", "spin": 0.47}, {"atom": "O54", "spin": 0.13, "from_the_added_atom_angstrom": 2.4, "bonds": "Si at 1.62, Hf at 2.21, Sn at 2.37 Å"}, {"atom": "O87", "spin": 0.13, "from_the_added_atom_angstrom": 2.0, "bonds": "Si at 1.61, Sn at 1.99 Å"}], "unpaired_electrons_tried_in_either_method": [1], "starts": {"HSE06": 1, "r²SCAN": 20}, "largest_force_ev_per_angstrom": 0.027, "relaxed_positions_of_atoms_that_moved_over_0.15_angstrom": {"Hf5": [11.44, 1.87, 4.93], "Hf13": [11.46, 5.15, 5.29], "Hf15": [1.89, 10.81, 9.58], "O23": [12.14, 10.23, 8.85], "O25": [9.43, 9.61, 9.33], "O27": [1.31, 5.91, 5.16], "O28": [7.99, 8.13, 4.74], "O31": [10.19, 8.86, 5.94], "O38": [2.23, 0.86, 8.07], "O39": [5.38, 6.78, 5.28], "O41": [10.28, 0.52, 7.68], "O43": [1.36, 1.93, 5.72], "O45": [6.24, 0.9, 1.2], "O49": [5.77, 9.31, 4.58], "O50": [7.76, 0.08, 7.22], "O54": [9.35, 1.34, 5.41], "O58": [3.12, 10.76, 5.8], "O59": [5.09, 4.7, 3.59], "O63": [11.83, 10.87, 5.21], "O64": [3.86, 2.12, 6.57], "O72": [3.79, 0.45, 3.12], "O73": [0.91, 9.78, 11.34], "O74": [3.03, 8.06, 4.93], "O77": [4.28, 4.61, 6.11], "O82": [6.6, 2.07, 3.58], "O87": [6.89, 4.73, 5.53], "O88": [0.46, 8.27, 4.7], "Si91": [8.97, 1.1, 6.96], "Si96": [5.41, 5.19, 5.12], "Si97": [10.62, 10.69, 9.03], "Sn108": [7.68, 2.97, 5.01]}}, {"charge": "−2", "unpaired_electrons": 0, "carriers": "on or beside the defect", "lowest_of_the_charges_tried_at_fermi_levels": "above 4.17 eV", "formation_energy_in_r2scan_ev": 10.88, "correction_included_in_hse06_ev": 0.26, "bonds_of_the_added_Sn": "O at 2.02, O at 2.10 Å", "other_minima": [{"uncorrected_energy_over_this_in_hse06_ev": 0.33, "unpaired_electrons": 0}], "unpaired_electrons_tried_in_either_method": [0, 2], "starts": {"HSE06": 2, "r²SCAN": 19}, "largest_force_ev_per_angstrom": 0.015, "relaxed_positions_of_atoms_that_moved_over_0.15_angstrom": {"Hf1": [8.59, 1.22, 11.42], "Hf2": [3.27, 7.86, 0.88], "Hf3": [5.69, 10.5, 0.12], "Hf4": [7.35, 10.3, 8.88], "Hf5": [11.44, 1.89, 4.97], "Hf6": [3.84, 9.76, 4.17], "Hf7": [6.24, 7.86, 6.1], "Hf10": [10.2, 3.44, 2.31], "Hf15": [1.86, 10.75, 9.49], "O19": [3.43, 3.85, 8.51], "O20": [2.92, 6.41, 8.89], "O21": [10.33, 0.68, 10.4], "O23": [12.06, 10.23, 8.86], "O27": [1.29, 5.91, 5.06], "O28": [7.92, 8.13, 4.78], "O29": [8.19, 11.02, 2.84], "O30": [1.63, 7.75, 6.92], "O31": [10.03, 8.97, 6.01], "O32": [9.87, 6.41, 5.13], "O36": [6.5, 6.77, 2.59], "O38": [2.2, 0.77, 7.97], "O39": [4.51, 7.02, 5.55], "O40": [10.85, 8.27, 11.34], "O41": [10.23, 0.54, 7.66], "O42": [5.76, 9.39, 1.71], "O43": [1.43, 1.88, 5.65], "O45": [6.58, 1.1, 0.95], "O46": [4.1, 5.14, 10.81], "O47": [11.32, 2.53, 0.52], "O50": [7.68, 0.22, 7.19], "O51": [1.41, 0.61, 1.8], "O52": [11.63, 3.68, 3.74], "O54": [9.34, 1.44, 5.4], "O56": [5.97, 9.28, 7.6], "O57": [8.63, 2.2, 1.57], "O58": [3.21, 10.7, 5.73], "O59": [5.04, 4.93, 3.7], "O60": [1.51, 7.28, 0.24], "O61": [3.79, 11.18, 0.34], "O62": [10.31, 9.67, 3.46], "O63": [11.82, 10.86, 5.23], "O65": [7.81, 10.28, 11.21], "O66": [11.33, 5.58, 7.26], "O70": [4.48, 8.37, 11.18], "O72": [3.76, 0.49, 3.08], "O73": [1.05, 9.69, 11.29], "O74": [2.62, 8.23, 4.42], "O75": [5.81, 4.71, 1.06], "O77": [4.23, 4.5, 6.11], "O80": [8.93, 4.01, 3.61], "O82": [6.62, 2.24, 3.47], "O83": [2.93, 9.39, 2.09], "O87": [6.61, 5.81, 5.66], "O88": [0.15, 8.15, 4.75], "O90": [3.99, 6.41, 1.87], "Si91": [8.94, 1.19, 6.93], "Si92": [7.34, 1.48, 2.33], "Si96": [5.07, 5.53, 5.23], "Si97": [10.54, 10.71, 9.0], "Si101": [11.1, 9.5, 4.9], "Si104": [5.36, 5.67, 2.3], "Si105": [3.03, 11.03, 1.77], "Si107": [1.53, 7.49, 5.29], "Sn108": [7.59, 3.35, 4.97]}}]}